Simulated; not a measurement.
{"formula": "SrMg(CO3)2", "space_group": "R-3", "property": "elastic stiffness", "method": {"name": "r²SCAN, from the stresses under strains of about 1% with the atoms relaxed, at 0 K", "program": "dft", "known_error": "In our tests of r²SCAN on semiconductors and insulators without moments, the bulk modulus was typically 6% from the measured one (167 crystals), and the shear modulus 4%, mostly too high (57)."}, "notes": ["The constants are the independent ones, in Voigt's notation, with x along a and y in the plane of a and b.", "The first three moduli are a polycrystal's, as Hill's means of Reuss's and Voigt's bounds, and they give the sound speeds and the Debye temperature. The hydrostatic bulk modulus is a single crystal's, in the limit of zero pressure. The minimum conductivity is Cahill's estimate of what vibrations alone would carry in the same solid fully disordered, at high temperature, and isn't the crystal's.", "An elastically stable crystal can still have unstable vibrations.", "The remaining notes are on the crystal's structure and ground state.", "The gap in r²SCAN is typically 20 to 30% too narrow, by our tests."], "caution": "Some of these results are doubtful; see the notes after them.", "values": {"bulk_modulus_GPa": 89.6, "shear_modulus_GPa": 38.2, "young_modulus_GPa": 100, "poisson_ratio": 0.31, "elastically_stable": true, "elastic_constants_GPa": {"C11": 197, "C12": 69.0, "C13": 58.2, "C33": 96.5, "C44": 31.8, "C14": 18.0, "C15": -16.4}, "density_g_per_cm3": 3.36, "hydrostatic_bulk_modulus_GPa": 83.5, "bulk_modulus_bounds_GPa": [83.5, 95.6], "shear_modulus_bounds_GPa": [30.6, 45.8], "universal_anisotropy_index": 2.6, "bulk_over_shear_modulus": 2.34, "young_moduli_along_x_y_z_GPa": [124, 124, 71.0], "linear_compressibilities_along_x_y_z_per_TPa": [2.03, 2.03, 7.91], "longitudinal_sound_speed_km_per_s": 6.47, "transverse_sound_speed_km_per_s": 3.37, "mean_sound_speed_km_per_s": 3.77, "debye_temperature_K": 498, "minimum_lattice_thermal_conductivity_W_per_m_K": 1.4}, "structure": {"cell": {"a": 4.912, "c": 16.458}, "sites": [["Sr", "3a", 0, 0, 0], ["Mg", "3b", 0, 0, 0.5], ["C", "6c", 0, 0, 0.2397], ["O", "18f", 0.0469, 0.4406, 0.908]], "relaxed_in": "r²SCAN", "starting_structure": "a calculated one, made by putting other elements into a structure from the Materials Project or the Crystallography Open Database and relaxing it with the learned potential PET-OMat"}, "ground_state": {"method": "r²SCAN", "program": "dft", "energy_above_hull_meV_per_atom": 10, "magnetic_order": "none"}, "notes_on_the_results": {"notes": ["The crystal is so anisotropic that its polycrystal's shear modulus, and what follows from that, is only a rough guide."]}, "run_times": {"this_property": ["r²SCAN relaxation in a fixed cell for the elastic constants, 5 runs (10 atoms, 196 k-points): from 5 s (2 steps) to 13 s (5 steps) on 16 vCPUs (AMD EPYC), summing to 54 s."]}}